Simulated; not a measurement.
{"series": "Permittivity and gap: perovskite ATiO₃ with 2 Y for A and 2 Al for Ti in 8 formula units, with its cations in a quasi-random order, stress-free", "what_changes": "A", "about": "These values are gathered from the members' own records, and the series may have further members that aren't given here. A pair of members is compared in the methods that have both. The methods disagree on it if two put it in opposite orders, each by more than any stated margin, and it's otherwise too close to tell if one is within that margin. Signs are counted likewise. A percentage is null where the mean size is within the margin. Agreement between methods doesn't show that they're right.", "quantities": [{"quantity": "1000 over the mean static permittivity", "methods_and_checks": [{"for": ["Ba"], "about": "DFT in VASP at 0 K, in small ordered cells, from structures that the learned potential PET-MAD proposed. Each functional has its own relaxations. A ferroelectric cell's permittivity is that of one frozen domain. So a dopant or strain that makes it more polar can lower it here, and yet raise it at room temperature, by bringing the Curie point nearer. No such permittivity has a check against measurements. Of the checks against measurements that bear on such cells, r²SCAN+rVV10 passed 2 and missed 3, as the members' records say. It missed the check of changes with doping and alloying. A doped cell is one arrangement in one shape of cell, either of which can decide the sign of a change."}, {"for": ["Ca"], "about": "DFT in VASP at 0 K, in small ordered cells, from structures that the learned potential PET-MAD proposed. Each functional has its own relaxations. A ferroelectric cell's permittivity is that of one frozen domain. So a dopant or strain that makes it more polar can lower it here, and yet raise it at room temperature, by bringing the Curie point nearer. No such permittivity has a check against measurements. Of the checks against measurements that bear on such cells, r²SCAN+rVV10 passed 2 and missed 3, as the members' records say. It missed the check of changes with doping and alloying. A doped cell is one arrangement in one shape of cell, either of which can decide the sign of a change. Undoped CaTiO₃'s permittivity in r²SCAN+rVV10 is about 290 to 590 along its axes, against a measured 170 at room temperature (quoted by Železný and others)."}, {"for": ["Sr"], "about": "DFT in VASP at 0 K, in small ordered cells, from structures that the learned potential PET-MAD proposed. Each functional has its own relaxations. A ferroelectric cell's permittivity is that of one frozen domain. So a dopant or strain that makes it more polar can lower it here, and yet raise it at room temperature, by bringing the Curie point nearer. No such permittivity has a check against measurements. Of the checks against measurements that bear on such cells, r²SCAN+rVV10 passed 2 and missed 3, as the members' records say. It missed the check of changes with doping and alloying. A doped cell is one arrangement in one shape of cell, either of which can decide the sign of a change. Undoped SrTiO₃ is slightly ferroelectric here in r²SCAN+rVV10 and PBEsol, but not in the LDA, so a change that undoes this can raise its permittivity. The real crystal isn't polar even when cold, because of its ions' quantum motion, which is left out here."}], "members": [{"member": "Ba", "note": "As the cell repeats, its added Y and Al atoms form endless rows of sites under 4 Å apart. By formal charges, its ions' shifts give a polarisation in µC/cm² of 24.5 in r²SCAN+rVV10, 27.7 in PBEsol and 23.1 in the LDA. Its own record lists a doubt.", "r²SCAN+rVV10": 13.0, "PBEsol": 14.6, "LDA": 12.8}, {"member": "Ca", "note": "As the cell repeats, its added Y and Al atoms form endless rows of sites under 4 Å apart. By formal charges, its ions' shifts give a polarisation in µC/cm² of 8.7 in r²SCAN+rVV10, 9.4 in PBEsol and 7.9 in the LDA. Its own record lists a doubt.", "r²SCAN+rVV10": 15.1, "PBEsol": 14.0, "LDA": 16.7}, {"member": "Sr", "note": "As the cell repeats, its added Y and Al atoms form endless rows of sites under 4 Å apart. By formal charges, its ions' shifts give a polarisation in µC/cm² of 12.1 in r²SCAN+rVV10, 14.4 in PBEsol and 12.2 in the LDA. Its own record lists a doubt.", "r²SCAN+rVV10": 11.8, "PBEsol": 12.0, "LDA": 14.3}], "agreement": {"margin": 0.4, "all methods": {"on_each_member's_sign": {"agree": 3, "disagree": 0}, "on_each_pair's_order": {"agree": 1, "disagree": 2}}, "PBEsol against r²SCAN+rVV10": {"on_each_member's_sign": {"agree": 3, "disagree": 0}, "on_each_pair's_order": {"agree": 2, "disagree": 1}, "mean_difference": 0.233, "mean_absolute_difference_as_percent_of_the_mean_size": 7.3, "mean_absolute_difference_in_changes_between_members_as_percent_of_their_mean_size": 81.8}, "LDA against r²SCAN+rVV10": {"on_each_member's_sign": {"agree": 3, "disagree": 0}, "on_each_pair's_order": {"agree": 2, "disagree": 1}, "mean_difference": 1.3, "mean_absolute_difference_as_percent_of_the_mean_size": 10.8, "mean_absolute_difference_in_changes_between_members_as_percent_of_their_mean_size": 81.8}}}, {"quantity": "the permittivity between fields of ±1 MV/cm along the most polarisable axis", "methods_and_checks": ["DFT in VASP at 0 K, in small ordered cells, from structures that the learned potential PET-MAD proposed. Each functional has its own relaxations. Of the checks against measurements that bear on such cells, r²SCAN+rVV10 passed none and missed 1, as the members' records say. A doped cell is one arrangement in one shape of cell, either of which can decide the sign of a change."], "members": [{"member": "Ba", "note": "As the cell repeats, its added Y and Al atoms form endless rows of sites under 4 Å apart. Its own record lists a doubt.", "r²SCAN+rVV10": 90.5, "PBEsol": 80.4, "LDA": 90.1}, {"member": "Ca", "note": "As the cell repeats, its added Y and Al atoms form endless rows of sites under 4 Å apart. Its own record lists a doubt.", "r²SCAN+rVV10": 66.7, "PBEsol": 72.7, "LDA": 56.8}, {"member": "Sr", "note": "As the cell repeats, its added Y and Al atoms form endless rows of sites under 4 Å apart. Its own record lists a doubt.", "r²SCAN+rVV10": 88.2, "PBEsol": 90.0, "LDA": 72.4}], "agreement": {"margin": 2.4, "all methods": {"on_each_member's_sign": {"agree": 3, "disagree": 0}, "on_each_pair's_order": {"agree": 2, "disagree": 1}}, "PBEsol against r²SCAN+rVV10": {"on_each_member's_sign": {"agree": 3, "disagree": 0}, "on_each_pair's_order": {"agree": 2, "disagree": 0, "too_close_to_tell": 1}, "mean_difference": -0.767, "mean_absolute_difference_as_percent_of_the_mean_size": 7.3, "mean_absolute_difference_in_changes_between_members_as_percent_of_their_mean_size": 67.6}, "LDA against r²SCAN+rVV10": {"on_each_member's_sign": {"agree": 3, "disagree": 0}, "on_each_pair's_order": {"agree": 2, "disagree": 0, "too_close_to_tell": 1}, "mean_difference": -8.7, "mean_absolute_difference_as_percent_of_the_mean_size": 10.6, "mean_absolute_difference_in_changes_between_members_as_percent_of_their_mean_size": 64.7}}}, {"quantity": "the gap, in eV", "methods_and_checks": ["DFT in VASP at 0 K, in small ordered cells, from structures that the learned potential PET-MAD proposed. Each functional has its own relaxations, but for the hybrids and any G₀W₀, which are on the r²SCAN+rVV10 structures. Of the checks against measurements that bear on such cells, HSE06 passed 1 and missed none, as the members' records say. A doped cell is one arrangement in one shape of cell, either of which can decide the sign of a change."], "members": [{"member": "Ba", "note": "As the cell repeats, its added Y and Al atoms form endless rows of sites under 4 Å apart. Its own record lists a doubt.", "r²SCAN+rVV10": 2.56, "PBEsol": 2.2, "LDA": 2.15, "HSE06": 3.72, "dielectric-dependent hybrid": 3.78}, {"member": "Ca", "note": "As the cell repeats, its added Y and Al atoms form endless rows of sites under 4 Å apart. Its own record lists a doubt.", "r²SCAN+rVV10": 2.8, "PBEsol": 2.46, "LDA": 2.42, "HSE06": 4.0, "dielectric-dependent hybrid": 4.08}, {"member": "Sr", "note": "As the cell repeats, its added Y and Al atoms form endless rows of sites under 4 Å apart. Its own record lists a doubt.", "r²SCAN+rVV10": 2.54, "PBEsol": 2.25, "LDA": 2.18, "HSE06": 3.7, "dielectric-dependent hybrid": 3.79}], "agreement": {"margin": 0.02, "all methods": {"on_each_member's_sign": {"agree": 3, "disagree": 0}, "on_each_pair's_order": {"agree": 2, "disagree": 0, "too_close_to_tell": 1}}, "PBEsol against r²SCAN+rVV10": {"on_each_member's_sign": {"agree": 3, "disagree": 0}, "on_each_pair's_order": {"agree": 2, "disagree": 0, "too_close_to_tell": 1}, "mean_difference": -0.33, "mean_absolute_difference_as_percent_of_the_mean_size": 12.5, "mean_absolute_difference_in_changes_between_members_as_percent_of_their_mean_size": 26.9}, "LDA against r²SCAN+rVV10": {"on_each_member's_sign": {"agree": 3, "disagree": 0}, "on_each_pair's_order": {"agree": 2, "disagree": 0, "too_close_to_tell": 1}, "mean_difference": -0.383, "mean_absolute_difference_as_percent_of_the_mean_size": 14.6, "mean_absolute_difference_in_changes_between_members_as_percent_of_their_mean_size": 19.2}, "HSE06 against r²SCAN+rVV10": {"on_each_member's_sign": {"agree": 3, "disagree": 0}, "on_each_pair's_order": {"agree": 2, "disagree": 0, "too_close_to_tell": 1}, "mean_difference": 1.17, "mean_absolute_difference_as_percent_of_the_mean_size": 44.6, "mean_absolute_difference_in_changes_between_members_as_percent_of_their_mean_size": 15.4}, "dielectric-dependent hybrid against r²SCAN+rVV10": {"on_each_member's_sign": {"agree": 3, "disagree": 0}, "on_each_pair's_order": {"agree": 2, "disagree": 0, "too_close_to_tell": 1}, "mean_difference": 1.25, "mean_absolute_difference_as_percent_of_the_mean_size": 47.5, "mean_absolute_difference_in_changes_between_members_as_percent_of_their_mean_size": 23.1}}}]}